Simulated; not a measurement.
{"molecule": "WO2(NH2)", "what": "The cross section and rate for the ionisation of amidodioxotungsten by electrons, with its polarisability, in the gas", "formula": "H2NO2W", "ligands": {"NH2": "amido"}, "about": "Each species is calculated as one molecule in vacuum, in its lowest form found. Molecules are chosen to fill series, and some have never been made.", "series": ["The ions of MO2(NH2), in the gas", "The ions of WO2X, in the gas", "The ions of WOₙ(NH2), in the gas", "The ions of WO2(NH2)ₙ, in the gas"], "method": {"structure": "The lowest form found of the neutral, a doublet, from starts that the learned potential OrbMol-v2 proposed. It was relaxed in ωB97X-D3(BJ), in PySCF.", "cross_section": "The binary-encounter-Bethe (BEB) model of Kim and Rudd (Phys. Rev. A 50, 3954), a formula with no fitted constant, on the binding and kinetic energies of Hartree–Fock orbitals from PySCF 2.15.1. Those are in def2-TZVP. The level with the largest share (87%) of the orbital that ωB97X-D3(BJ)'s ion lacks is moved to ωB97M-V's vertical ionisation energy, as is any that lies above that, and the others keep Hartree–Fock's energies, which are often too deep. The rates depend strongly on those levels, so they're rougher than the peak. It's the total over all the ions that a collision gives, but leaves out excitation followed by autoionisation. Orbitals of like energies are listed together. Atoms beyond Ne have that basis uncontracted, and SBKJC core potentials, after Huo and Kim (Chem. Phys. Lett. 319, 576). Ionisation from those cores is left out.", "on_G₀W₀'s_levels": "The same sum, on ωB97X-D3(BJ)'s orbitals in that basis, with their binding energies from PySCF's G₀W₀ (density-fitted, by analytic continuation), and with no level moved. Each estimates a band of the photoelectron spectrum, without spin–orbit coupling, though beyond about 20 eV a real band often breaks up into satellites. Levels that DFT puts deeper than 40 eV only keep DFT's energies, and are marked so. A level's make-up is Löwdin's, in the free atoms' orbitals. Each spin has levels of its own, which only roughly stand for the ion's multiplets.", "dipole_and_polarisability": "ωB97M-V without its VV10 term, in PySCF, with all electrons in x2c-TZVPPall and diffuse functions. The polarisability is the electronic part alone, from the dipole in small static fields."}, "checks_against_measurements": ["On 1 measured peak cross section of a transition metal's compound, BEB on Hartree–Fock's levels is off by 0.30 Å² (2.0%), but that is too few to judge. BEB on G₀W₀'s levels is off by 9.7%.", "The rates, and the cross sections away from the peak, aren't checked.", "On 23 measured first photoelectron bands of transition metals' compounds (mostly closed shells), G₀W₀ is off by a mean of 0.25 eV (2.6%) and at most 0.7 eV, which passes the limit of 5% that was set beforehand. Their deeper levels aren't checked.", "On 16 measured polarisabilities (of hydrides, halides, three metallocenes and OsO4), ωB97M-V is off by a mean of 0.31 Å³ (3.6%), which passes the limit of 6% that was set beforehand, as do its trends. It had no case like this one, so this counts as unchecked."], "vertical_ionisation_energy_eV": {"ωB97M-V": 9.32, "PBE0-D3(BJ)": 9.29, "r²SCAN-D4": 9.24, "B2GP-PLYP-D3(BJ)": 9.02, "CCSD(T)": 9.12}, "Hartree–Fock_orbitals_[binding_eV,kinetic_eV,electrons]": [[10.6, 38.3, 1, "moved to the ionisation energy"], [12.1, 44.5, 1], [12.5, 60.9, 1], [12.9, 45.3, 2], [13.1, 63.6, 1], [13.7, 58.1, 1], [13.9, 48.4, 2], [14.4, 55.1, 1], [15.0, 54.4, 1], [15.5, 61.7, 2], [16.0, 58.1, 2], [17.6, 43.7, 2], [19.4, 35.9, 2], [31.8, 52.3, 2], [32.7, 81.8, 1], [33.7, 80.5, 2], [34.5, 80.1, 1], [54.7, 51.5, 1], [56.3, 49.3, 2], [57.5, 49.4, 3], [96.7, 36.7, 2], [424.6, 601.9, 2], [559.7, 794.6, 4]], "BEB_cross_section_Å²": {"10 eV": 0.0473, "12 eV": 0.192, "15 eV": 0.801, "20 eV": 2.57, "30 eV": 5.38, "50 eV": 7.95, "70 eV": 8.78, "100 eV": 8.92, "200 eV": 7.57, "500 eV": 4.7, "1000 eV": 2.91}, "its_peak": {"eV": 89, "Å²": 8.96}, "BEB_rate_coefficient_for_Maxwellian_electrons_m³_per_s": {"kT = 2 eV": {"value": 1.4e-16, "with_the_methods'_highest_and_lowest_ionisation_energies": [1.4e-16, 1.6e-16]}, "kT = 3 eV": {"value": 1.3e-15, "with_the_methods'_highest_and_lowest_ionisation_energies": [1.3e-15, 1.3e-15]}, "kT = 5 eV": {"value": 9.2e-15, "with_the_methods'_highest_and_lowest_ionisation_energies": [9.2e-15, 9.5e-15]}, "kT = 10 eV": {"value": 5.3e-14, "with_the_methods'_highest_and_lowest_ionisation_energies": [5.3e-14, 5.4e-14]}}, "on_G₀W₀'s_levels": {"G₀W₀_levels_[binding_eV,kinetic_eV,electrons,make-up]": [[9.2, 36.1, 1, "51% W 5d, 28% W 6s"], [11.2, 65.1, 2, "98% O 2p"], [11.4, 49.9, 2, "55% N 2p, 41% O 2p"], [11.9, 55.7, 2, "74% O 2p"], [12.7, 50.4, 2, "44% O 2p, 28% W 5d"], [13.1, 52.3, 2, "64% O 2p, 34% W 5d"], [13.5, 61.6, 2, "66% O 2p, 23% W 5d"], [13.9, 57.0, 2, "66% O 2p"], [15.8, 44.7, 2, "57% N 2p, 22% W 5d"], [18.0, 36.6, 2, "64% N 2p, 29% H 1s"], [27.5, 54.1, 2, "60% N 2s, 27% H 1s"], [27.6, 84.3, 2, "84% O 2s"], [28.4, 78.9, 2, "75% O 2s"], [50.4, 50.2, 3, "98% W 5p", "DFT's"], [51.1, 49.3, 3, "94% W 5p", "DFT's"], [86.3, 37.2, 2, "97% W 5s", "DFT's"], [393.3, 601.4, 2, "100% N 1s", "DFT's"], [523.1, 793.9, 4, "100% O 1s", "DFT's"]], "BEB_cross_section_Å²": {"10 eV": 0.0587, "12 eV": 0.313, "15 eV": 1.47, "20 eV": 3.72, "30 eV": 6.87, "50 eV": 9.67, "70 eV": 10.5, "100 eV": 10.5, "200 eV": 8.8, "500 eV": 5.4, "1000 eV": 3.33}, "its_peak": {"eV": 84, "Å²": 10.6}, "BEB_rate_coefficient_for_Maxwellian_electrons_m³_per_s": {"kT = 2 eV": 2.3e-16, "kT = 3 eV": 2e-15, "kT = 5 eV": 1.3e-14, "kT = 10 eV": 7e-14}, "agreement": "Its first level, at 9.21 eV, is 1% below ωB97M-V's vertical ionisation energy without its spin–orbit shift. Its peak is 19% above that on Hartree–Fock's levels, and its rate at kT = 3 eV is 56% above theirs."}, "in_ωB97M-V": {"dipole_moment_D": 4.86, "mean_polarisability_Å³": 8.07}, "atoms_in_ωB97X-D3(BJ)_Å": "W 0.000 0.000 0.000; O 0.377 -1.597 -0.479; O 1.323 1.075 0.122; N -1.521 0.275 1.178; H -2.186 -0.444 1.430; H -1.647 1.089 1.764", "run_times": ["ωB97X-D3(BJ) relaxations of a neutral species, with its vibrations, and its single points in four functionals and with spin–orbit coupling, and its ions at that structure, its Hartree–Fock orbitals and its dipole in small fields, in PySCF (6 atoms): 612 s on 4 vCPUs (AMD EPYC).", "ωB97X-D3(BJ) single points of a neutral and its cation, with the neutral's Hartree–Fock orbitals and G0W0 levels, in PySCF (6 atoms): 33 s on 4 vCPUs (AMD EPYC)."]}